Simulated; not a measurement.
{"formula": "In2SiSeS2", "space_group": "P-1", "property": "band gap", "method": {"name": "HSE06, without phonons or spin–orbit coupling, but for the values that name the coupling", "program": "dft", "known_error": "In our tests on 150 semiconductors to which it gave 1 to 4 eV, HSE06 missed the measured gap by 0.3 eV on average, and was up to about 1 eV too narrow in ionic ones."}, "notes": ["HSE06's band edges were sought on its k-mesh, at points where the ground state's bands lie at or near their edges, and where its own levels pointed to a narrower gap. So a place that symmetry doesn't fix is usually taken from those bands, and is only rough.", "Coordinates of k are in the reciprocal axes of the conventional cell."], "values": {"band_gap_eV": 1.7, "gap_type": "indirect", "valence_top_at": "near k = (0.57, −0.37, 0.16)", "conduction_bottom_at": "near k = (−0.13, 0.39, 0.28)", "least_direct_gap_eV": 2.02, "least_direct_gap_at": "near k = (−0.48, 0.42, 0.04)", "band_gap_with_spin_orbit_eV": 1.68}, "structure": {"cell": {"a": 6.385, "b": 6.67, "c": 8.23, "alpha": 113.75, "beta": 93.2, "gamma": 102.16}, "sites": [["In", "2i", 0.0146, 0.3762, 0.1477], ["In", "2i", 0.2778, 0.2454, 0.6003], ["Si", "2i", 0.4501, 0.0745, 0.1806], ["Se", "2i", 0.3097, 0.7523, 0.566], ["S", "2i", 0.1277, 0.0224, 0.2253], ["S", "2i", 0.5015, 0.7538, 0.995]], "relaxed_in": "r²SCAN+rVV10", "starting_structure": "a calculated one from the Open Quantum Materials Database"}, "ground_state": {"method": "r²SCAN+rVV10", "program": "dft", "energy_above_hull_meV_per_atom": 107, "band_gap_eV": 1.41, "magnetic_order": "none"}, "notes_on_the_results": {"notes": ["The gap with spin–orbit coupling is HSE06's, less the 0.02 eV that the coupling takes from the gap in r²SCAN on this structure."]}, "run_times": {"this_property": ["HSE06 single point with band energies (12 atoms, 48 k-points, bands at 8 k-points): 21 s on 16 vCPUs (AMD EPYC).", "r²SCAN single point (12 atoms, 36 k-points): 10 s on 4 vCPUs (AMD EPYC).", "r²SCAN single point (12 atoms, 144 k-points): 10 s on 16 vCPUs (AMD EPYC).", "r²SCAN single point with band energies, 3 runs (12 atoms, 36 k-points): from 11 s (bands at 75 k-points) to 13 s (bands at 90 k-points) on 16 vCPUs (AMD EPYC), summing to 36 s.", "r²SCAN+SOC single point with band energies (12 atoms, 36 k-points, with a search for the band edges over many further k-points): 18 s on 16 vCPUs (AMD EPYC).", "Together these used 23 vCPU-minutes.", "Of these, the runs added for a study of the band edges with spin–orbit coupling (methods run: r²SCAN, r²SCAN+SOC) used 18 vCPU-minutes.", "A calculation may also rest on runs that weren't added for it."]}}